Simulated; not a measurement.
{"formula": "KEuGeS4", "space_group": "P2_1", "property": "the optical frequencies, with the atoms that move in each", "method": {"name": "lattice dynamics at Γ, starting from the crystal as relaxed in revPBE", "program": "our DFT code", "run_in": "revPBE", "as_run": ["Our DFT code calculated the vibrations at Γ by perturbation theory in revPBE, for the relaxed crystal, in its magnetic order."], "in_general": "The harmonic frequencies at the zone centre of the primitive cell are calculated in the ground state's own method and magnetic order, for a metal or an insulator. They leave out the longitudinal shift, anharmonicity and the rest of the zone, so they can't show that a crystal is stable. Against 15 or more crystals' measurements, r²SCAN's and HSE06's highest frequency was typically 2 or 3% off, more if soft. Our DFT code gives the force constants, or VASP the forces on displaced atoms, from which our own scripts take them. The scripts impose the crystal's symmetry and the acoustic sum rule, and find the modes.", "caveats": ["The ground state's runs didn't search the filling of the open d or f shell, so a state of lower energy, perhaps with a gap, may have been missed."]}, "notes": ["Our DFT code calculated the vibrations at Γ by perturbation theory in revPBE, for the relaxed crystal, in its magnetic order."], "values": {"lowest_optical_vibration_at_Γ_in_cm⁻¹": 45, "highest_vibration_at_Γ_without_the_longitudinal_shift_in_cm⁻¹": 380}, "structure": {"cell": {"a": 6.837, "b": 6.898, "c": 9.018, "beta": 106.49}, "sites": [["K", "2a", 0.2309, 0, 0.4317], ["Eu", "2a", 0.2692, 0.9683, 0.945], ["Ge", "2a", 0.2714, 0.517, 0.1742], ["S", "2a", 0.0699, 0.5829, 0.9362], ["S", "2a", 0.0719, 0.5197, 0.33], ["S", "2a", 0.4862, 0.2468, 0.7793], ["S", "2a", 0.463, 0.2478, 0.1965]], "relaxed_in": "revPBE", "starting_structure": "a measured one from the Crystallography Open Database"}, "notes_on_the_results": {"notes": ["Optical vibrations at Γ in cm⁻¹, each with the element that has the largest share of its kinetic energy: 45 (88% K), 48 (89% K), 56 (64% K), 61 (82% K), 63 (41% Eu), 66 (51% Eu), 67 (45% Eu), 77 (62% S), 81 (43% Eu), 86 (69% K), 89 (88% K), 89 (42% Ge), 100 (62% S), 102 (52% S), 102 (37% Eu), 109 (66% S), 114 (75% S), 118 (48% S), 124 (60% S), 135 (88% S), 144 (97% S), 159 (85% S), 168 (85% S), 172 (92% S), 178 (86% S), 197 (93% S), 198 (83% S), 199 (86% S), 204 (81% S), 210 (91% S), 215 (95% S), 341 (91% S), 342 (89% S), 351 (79% S), 352 (77% S), 361 (67% S), 363 (67% S), 377 (67% S), 380 (67% S).", "Each element's frequency in cm⁻¹, if one of its atoms moved in every primitive cell, all in step, with the other atoms held, as a root mean square over sites and directions: K 67, Eu 90, Ge 228 and S 223. The root mean square of all the frequencies at Γ, with the three acoustic ones as zero, is 194 cm⁻¹."]}, "run_times": {"this_calculation": ["Our DFT code, revPBE DFPT Γ-point phonons with their ground state (14 atoms, 240 k-points, spin-polarised): 79 min on 16 vCPUs (AMD EPYC)."]}}